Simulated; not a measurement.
{"formula": "Ba2CeAg2S5", "space_group": "C2/m", "property": "band gap", "method": {"name": "HSE06, without phonons or spin–orbit coupling, but for the values that name the coupling", "program": "dft", "known_error": "In our three tests on gaps that end in an empty f level, HSE06 without spin–orbit coupling lay 0 to 1.1 eV above the measured optical gap."}, "notes": ["HSE06's band edges were sought on its k-mesh, at points where the ground state's bands lie at or near their edges, and where its own levels pointed to a narrower gap. So a place that symmetry doesn't fix is usually taken from those bands, and is only rough.", "The change that spin–orbit coupling makes to the gap is from HSE06 made self-consistent with it.", "Coordinates of k are in the reciprocal axes of the conventional cell.", "The remaining notes are on the crystal's structure and ground state.", "r²SCAN leaves the 4f electron of trivalent Ce at the Fermi level, which can make an insulator a metal. A partly filled 4f shell has several states in r²SCAN, and a calculation can end in one that is up to 0.1 eV per atom above the lowest."], "caution": "The crystal's structure or ground state is in some doubt; see the notes after the results.", "values": {"band_gap_eV": 1.42, "gap_type": "indirect", "valence_top_at": "Γ", "conduction_bottom_at": "near k = (0, 0.47, 0)", "least_direct_gap_eV": 1.68, "least_direct_gap_at": "Γ", "band_gap_with_spin_orbit_eV": 1.3, "conduction_bottom_with_spin_orbit_at": "zone-boundary point k = (0.5, 0.5, 0)", "least_direct_gap_with_spin_orbit_eV": 1.56}, "structure": {"cell": {"a": 13.86, "b": 4.206, "c": 9.842, "beta": 118.6}, "sites": [["Ag", "4i", 0.4234, 0, 0.6842], ["Ba", "4i", 0.168, 0, 0.7192], ["Ce", "2a", 0, 0, 0], ["S", "2d", 0, 0.5, 0.5], ["S", "4i", 0.1669, 0, 0.2939], ["S", "4i", 0.3898, 0, 0.0573]], "relaxed_in": "r²SCAN+rVV10", "starting_structure": "a calculated one, made by putting other elements into a structure from the Materials Project or the Crystallography Open Database and relaxing it with the learned potential PET-OMat"}, "ground_state": {"method": "r²SCAN+rVV10", "program": "dft", "energy_above_hull_meV_per_atom": 0, "band_gap_eV": 0.46, "magnetic_order": "none"}, "notes_on_the_results": {"notes": ["The remaining notes are on the crystal's structure and ground state.", "Its Ce comes out tetravalent, with no moment, which is doubtful in a compound without N, O, F or Cl: in our tests Ce was trivalent in all 30 such compounds that had a gap and a measured structure, though most of their formulas ask for that. So the real crystal, if it exists, may have moments on Ce, and then a narrower gap or none, whatever the method's usual error."]}, "run_times": {"this_property": ["HSE06 single point with band energies, 2 runs (10 atoms): 64 s (24 k-points, bands at 5 k-points) and 4.3 min (81 k-points, bands at 7 k-points) on 16 vCPUs (AMD EPYC).", "r²SCAN+SOC single point with band energies (10 atoms, 48 k-points, with a search for the band edges over many further k-points): 17 s on 16 vCPUs (Intel Xeon).", "HSE06+SOC single point with band energies (10 atoms, 24 k-points, bands at 1 k-point): 5.9 min on 16 vCPUs (AMD EPYC).", "r²SCAN single point, 2 runs (10 atoms): 9 s (48 k-points) and 12 s (144 k-points) on 4 vCPUs.", "r²SCAN single point with band energies, 2 runs (10 atoms, 108 k-points): 13 s (bands at 141 k-points) and 20 s (bands at 37 k-points) on 4 vCPUs.", "Together these used 3.1 vCPU-hours."]}}